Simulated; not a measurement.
{"formula": "CoMoPoO6", "space_group": "P2_12_12", "property": "effective masses", "method": {"name": "r²SCAN+U+rVV10 without spin–orbit coupling or phonons, as the bare bands' conductivity masses, averaged over each edge's carriers at 300 K", "program": "The DFT code and BoltzTraP2 26.3.1"}, "notes": ["The layers lie in the ab plane.", "A carrier's mass is the harmonic mean over directions.", "The distance to the next band is the least at one k-point, among the states within 0.1 eV of the edge.", "Spin–orbit coupling on its heavy atoms can change the masses markedly.", "The moments are held in their order, which a real crystal may have lost at 300 K. Another order, even of nearly the same energy, can halve or double a heavy mass.", "These masses can depend strongly on the U, and with the same U two codes differed by a quarter in one of our tests. Real carriers in such a crystal may hop as small polarons, which are left out.", "Coordinates of k are in the reciprocal axes of the conventional cell.", "The remaining notes are on the crystal's structure and ground state.", "Nearly all the compounds of Po from which the hull is built are copies of like elements' compounds, so a missing competing phase is likelier than usual.", "In our tests on oxides, the gap in r²SCAN with a U missed measured ones by 0.5 eV on average, and was about as often too wide as too narrow.", "r²SCAN+U+rVV10 can choose the wrong magnetic order, or give one to a crystal that really has none."], "caution": "Some of these results are doubtful; see the notes after them.", "structure": {"cell": {"a": 5.109, "b": 5.3, "c": 8.596}, "sites": [["Co", "2a", 0, 0, 0.0213], ["Mo", "2b", 0, 0.5, 0.6935], ["Po", "2b", 0, 0.5, 0.2665], ["O", "4c", 0.1539, 0.7076, 0.5677], ["O", "4c", 0.2303, 0.3099, 0.1136], ["O", "4c", 0.246, 0.8213, 0.2042]], "relaxed_in": "r²SCAN+U+rVV10 (U = 2.3 eV on Co and 2.7 eV on Mo)", "starting_structure": "a guess, made by putting other elements into another crystal's structure, with its cell estimated from like compounds, by learned potentials and a fit to DFT's volumes"}, "values": {"electron_mass_mₑ": 1.6, "electron_masses_by_direction_mₑ": {"along a": 1.0, "along b": 1.2, "along c": 10}, "electron_mass_within_layers_mₑ": 1.1, "electron_density_of_states_mass_mₑ": 2.4, "effective_density_of_conduction_states_at_300_K_per_cm3": 9.2e+19, "conduction_bottom_at": "zone-boundary point k = (0.5, 0, 0.5)", "distance_to_the_next_conduction_band_of_its_spin_eV": 0.0, "hole_mass_mₑ": 4.2, "hole_masses_by_direction_mₑ": {"along b": 2.8, "along a": 3.2, "along c": 17}, "hole_mass_within_layers_mₑ": 3.0, "hole_density_of_states_mass_mₑ": 4.1, "effective_density_of_valence_states_at_300_K_per_cm3": 2.1e+20, "valence_top_at": "Γ", "distance_to_the_next_valence_band_of_its_spin_eV": 0.29}, "ground_state": {"method": "r²SCAN+U+rVV10", "program": "dft", "energy_above_hull_meV_per_atom": 32, "magnetic_order": "antiferromagnetic"}, "notes_on_the_results": {"on_the_method": {"known_error": "We have no test on magnets or on bands as narrow as its holes', whose masses depend strongly on the functional and the U, and whose real carriers often hop as small polarons."}}, "run_times": {"this_property": ["r²SCAN+U+rVV10 single point with band energies, 6 runs (18 atoms, 150 k-points, spin-polarised): from 78 s (bands at 76 k-points) to 4.4 min (bands at 320 k-points) on 16 vCPUs (Intel Xeon), summing to 18 min.", "BoltzTraP2, band interpolation and Boltzmann transport (18 atoms, 8 bands, 591 irreducible k-points): 22 s on 4 vCPUs (AMD EPYC).", "Together these used 4.8 vCPU-hours."]}}